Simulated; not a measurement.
{"title": "A matched pair for the selective deposition of Co: CCTBA, with no inhibitor, on TiN(100) and on Si₃N₄", "precursor": "CCTBA [dicobalt hexacarbonyl tert-butylacetylene]", "co-reactant": "H₂ [hydrogen]", "series": ["Selective deposition: each precursor, with no inhibitor, on two surfaces. The first is bare TiN(100), and the second is amorphous Si₃N₄ with 4.3 NH₂ and 4.3 NH per nm²"], "method": "Plane-wave PAW DFT, on periodic slabs. Learned potentials quenched any glass and proposed the poses and paths, and r²SCAN+rVV10 refined the lowest, so it gives the structures, bond lengths and charges. The other functionals' energies are single points on those structures, with hybrids only where the slab has a gap. A lower pose or path may exist, and only a few sorts of first reaction were searched.", "known_errors": "Such calculations failed our test of whether they predict a measured selectivity. A kinetic rule, which we fixed beforehand, turned their energies into a call of growth on one surface, on the other, or with no selectivity. It was right for 22 of 50 published cases (44%), where always saying “no selectivity” is right for 25. Of the 25 selective cases it got 6 and had 3 backwards, and it called 9 of the other 25 selective. Where all the functionals agreed it was right for 19 of 38. On 24 further cases it got 11, as does that same guess. This tests the slabs, the energies and that rule together, and says nothing of any one energy's accuracy. The simpler comparisons of rates that are given here weren't tested themselves, and neither they nor the methods' agreement should be read as a forecast of whether or where a film grows. Each surface is one small, ideal patch, which is taken to stay as it is. A rate is that of the most reactive site that was found, however scarce, so a face with few such sites can seem as reactive as one with many. Steps, grain boundaries, dirt, later reactions, the precursor's decomposition in the gas and the growth of nuclei are left out, so a ratio of first steps' rates isn't a film's selectivity. This method's transition states missed our check against measurements: r²SCAN+rVV10 put 18 of 19, mostly of small molecules on silicon and metals, lower against the gas than experiments do, and was off by 0.38 eV on average (76% of their mean size, or 3.7 decades in a rate at 250 °C), and rev-vdW-DF2 by 0.30 eV (59%). A second check judged r²SCAN+rVV10's mean errors by pass marks that we fixed beforehand. Its measurements are mostly of small molecules, and its desorptions mostly of weakly bound ones, near 200 K. The 55 free-energy barriers to desorption from metals were 22% off, mostly too high, which passes, but is no better than guessing one value for all (rev-vdW-DF2 was 30% off, mostly too low, and misses). Without Au and Ag r²SCAN+rVV10's error is 32%, which would miss. The 31 on bare oxides and graphite were 18% off, which passes (rev-vdW-DF2 was 29% off, and misses). The 20 prefactors of desorption were 1.5 decades off, mostly too high, which only just passes, but is no better than guessing one value for all. The 16 free-energy barriers to a first reaction on metals were 26% off, mostly too low, which misses (rev-vdW-DF2 was 26% off, mostly too low, and misses). The 14 free-energy barriers to a layer's decomposition on metals were 51% off, mostly too high, which misses, and is no better than guessing one value for all (rev-vdW-DF2 was 50% off, and misses). The worst was four times too high, in a perfect layer that left its fragments no free site, and 3 more layers gave no value. The 10 chances that a precursor reacts at a collision were 4.2 decades off, too high in 8, which misses, and is no better than guessing one value for all (rev-vdW-DF2 was 4.0 decades off, too high in 8, and misses). About half of those references are our estimates from the dose that saturates a face, whereas the calculation is for its best site. The 12 chances that H₂ or CH₄ reacts at a collision with a metal were 1.6 decades off, too high in 12, which passes (rev-vdW-DF2 was 1.0 decades off, too high in 10, and passes). The 43 full layers' densities were 27% off, which misses. On metals the outcome was right for 42 of 43 molecules that react on heating, and 18 of 27 that leave whole, which misses. Another 5 of its slowest cases hadn't ended. No rate was checked for a precursor of Mo, Ru or Hf, on a native oxide, or for any precursor on a layer. The Si₃N₄ slab isn't in its lowest form. The values here count from the slab as it was prepared, unless they say otherwise.", "definitions": "Energies are electronic ones, in eV, with no zero-point term. A binding energy, a top and a reaction energy count from the surface and the molecule apart, and are negative where they lie lower. A reaction's top is its highest saddle, or what stands in for one, and its products may lie higher still. Its barrier is that top above the whole molecule's bound state, as it's given. No barrier was searched between that state and the gas or a path's start, so the desorption barrier is taken as the binding's size. A reaction's values are those of the site where its path was followed, and its product may lie lower at another. A table of the fastest reaction's rates takes each method's own fastest at each temperature. A star marks what is bound to the surface, and ·H a molecule or ligand that has taken up a hydrogen.", "rates": {"about": "Rates are by transition-state theory, from each named method's energies on r²SCAN+rVV10's structures, with a value for each temperature. The spread is the range of the methods' logarithms. rev-vdW-DF2 and optB88-vdW are close kin, so their agreement shows little. Gases are ideal, with their translation, rigid rotation, symmetry number and spin. Calculated vibrations are r²SCAN+rVV10's harmonic ones, of the whole molecule and of the surface's light atoms that it engages. A small imaginary one counts as real, and any under 50 cm⁻¹ is raised to that. Estimated vibrations come from a rule of ours, which turns a gas's rigid motions into soft vibrations and is fitted to calculated ones, so their prefactors are only typical ones. On 919 calculated states, most of them outside that fit, it misses the free energy's thermal part by 12% on average (about 13-fold in a rate at 280 °C), and by far more with bulky ligands, so it's shifted to match a like calculated state where there is one. Every site is taken to cover 0.2 nm², to match the calculated one, to ignore its neighbours and to trap each molecule that strikes it while it's empty. Desorption follows from that by detailed balance. “At once” marks a constant over kT/h, about 10¹³ s⁻¹, where this theory fails and no spread is given. A reaction's rate is how fast an unreacted site is converted for good, if that were its only reaction. A product can fall back until its by-product leaves, or until a further step uses it up, which is assumed to take a second. Only the time that a site spends unreacted is counted, so a rate can exceed that step's. An H atom that splits off an arriving molecule on a metal is assumed not to return. The rate includes the wait for a molecule, so it can't exceed the collisions, and methods that all reach that limit may still differ on the barrier. Tunnelling, other conformers and a weakly bound molecule's free gliding are left out, so the spread isn't the whole error. These are single steps on an ideal face, and not rates of growth.", "celsius": [150, 250, 350], "pressures_Pa": {"precursor": 10, "co-reactant": 100}}, "surfaces": {"TiN(100)": {"is": "bare TiN(100)", "work_function_eV": {"r²SCAN+rVV10": 2.79}}, "Si₃N₄": {"is": "amorphous Si₃N₄ with 4.3 NH₂ and 4.3 NH per nm²", "note": "This is one patch of 1.2 nm² of one glass, whose sites differ from each other and from other patches'. Its top has tetrahedra that share an edge, which may be unusually reactive.", "slab's_band_edges_from_the_vacuum_eV": {"r²SCAN+rVV10": {"highest_filled": -4.53, "lowest_empty": -0.76}, "HSE06-D3(BJ)": {"highest_filled": -5.15, "lowest_empty": -0.75}}}}, "precursor_on_the_clean_surfaces": {"Si₃N₄": {"cell": "1.16 nm², 105 atoms before the gas, 1×1 k-points and 540 eV", "doubts": ["Some of these results are doubtful; see the notes after them."], "whole_molecule": {"held_by": "1 hydrogen bond between its O and the face's H", "shortest_distances_Å": {"its O to the face's H": 2.3}, "bader_charge_of_the_bound_molecule_e": -0.04, "binding_energy_eV": {"r²SCAN+rVV10": -0.97, "rev-vdW-DF2": -0.82, "optB88-vdW": -1.14, "HSE06-D3(BJ)": -1.06, "ωB97M-V": -1.01, "spread": "0.32 eV (33%)"}, "vibrations": "calculated", "desorption": {"log10_prefactor_per_second_at_250_C": 18.8, "log10_rate_constant_per_second": {"r²SCAN+rVV10": [8.4, 10.4, 11.7], "rev-vdW-DF2": [10.2, 11.9, 13.0], "optB88-vdW": [6.4, 8.8, 10.4], "HSE06-D3(BJ)": [7.3, 9.5, 11.0], "ωB97M-V": [7.9, 10.0, 11.4], "spread": [3.8, 3.1, 2.6]}}}, "fastest_reaction_by_r²SCAN+rVV10_at_250_C": {"equation": "CCTBA → Co₂(CO)₅(C₆H₁₀)* + CO", "sort": "loss of its CO to the gas", "lengths_at_its_top_Å": {"Co–C, parting": 2.81, "Co–N, forming": 3.04}, "reaction_energy_with_the_by_product_in_the_gas_eV": {"r²SCAN+rVV10": 0.1, "rev-vdW-DF2": 0.17, "optB88-vdW": -0.15, "HSE06-D3(BJ)": -0.06, "ωB97M-V": -0.13, "spread": "0.32 eV (320%)"}, "desorption_barrier_of_the_by_product_eV": {"r²SCAN+rVV10": 0.25, "rev-vdW-DF2": 0.22, "optB88-vdW": 0.31, "HSE06-D3(BJ)": 0.27, "ωB97M-V": 0.25, "spread": "0.09 eV (36%)"}, "vibrations": "calculated", "log10_prefactor_per_second_at_250_C": 14.6}, "log10_rate_of_the_fastest_reaction_per_site_per_second": {"r²SCAN+rVV10": [-7.3, -6.0, -5.0], "rev-vdW-DF2": [-7.6, -6.2, -5.2], "optB88-vdW": [-2.6, -2.1, -1.8], "HSE06-D3(BJ)": [-4.3, -3.6, -3.0], "ωB97M-V": [-3.8, -3.1, -2.7], "spread": [5.0, 4.1, 3.4]}, "other_reactions": [{"equation": "N–H* + CCTBA → N–Co₂(CO)₆(C₆H₁₀·H)*, with further changes of bonds", "notes_on_the_results": {"doubts": ["Bonds other than its own changed too, and the energies include that.", "A path with a saddle 0.12 eV lower was passed over, for its poorer product or its other stages."]}}], "notes_on_the_results": {"doubts": ["The search for poses also met a reacted state at about -1.3 eV in r²SCAN+rVV10, below the bound molecule and every product on the surface that is given. No path to it is given, so the molecule may be held more firmly than these values and rates suggest."]}}}, "co_reactant_on_the_clean_surface": {"TiN(100)": {"cell": "1.16 nm², 104 atoms before the gas, 3×3 k-points and 510 eV", "whole_molecule": {"held_by": "no bond or hydrogen bond, going by distances", "shortest_distances_Å": {"its H to the face's Ti": 2.24}, "bader_charge_of_the_bound_molecule_e": -0.02, "binding_energy_eV": {"r²SCAN+rVV10": -0.18, "rev-vdW-DF2": -0.12, "optB88-vdW": -0.13, "spread": "0.06 eV (33%)"}, "vibrations": "calculated", "desorption": {"log10_rate_constant_per_second": {"r²SCAN+rVV10": ["at once", "at once", "at once"], "rev-vdW-DF2": ["at once", "at once", "at once"], "optB88-vdW": ["at once", "at once", "at once"]}}}, "fastest_reaction_by_r²SCAN+rVV10_at_250_C": {"equation": "H₂ → H* + H*, on the face's metal atoms", "doubts": ["Some of these results are doubtful; see the notes after them."], "sort": "scission of its H–H bond on the face's metal atoms", "lengths_at_its_top_Å": {"H–H, parting": 1.4}, "bader_charge_of_the_gas's_atoms_at_its_end_e": -1.01, "barrier_eV": {"r²SCAN+rVV10": 1.18, "rev-vdW-DF2": 1.27, "optB88-vdW": 1.26, "spread": "0.09 eV (8%)"}, "top_eV": {"r²SCAN+rVV10": 1.01, "rev-vdW-DF2": 1.16, "optB88-vdW": 1.13, "spread": "0.15 eV (15%)"}, "reaction_energy_eV": {"r²SCAN+rVV10": 0.34, "rev-vdW-DF2": 0.64, "optB88-vdW": 0.52, "spread": "0.30 eV (88%)"}, "vibrations": "calculated", "log10_prefactor_per_second_at_250_C": 12.2, "notes_on_the_results": {"doubts": ["By r²SCAN+rVV10 at 250 °C its H could return within a second, so its rate holds only if that H is carried off."]}}, "log10_rate_of_the_fastest_reaction_per_site_per_second": {"r²SCAN+rVV10": [-7.3, -5.1, -3.6], "rev-vdW-DF2": [-9.1, -6.6, -4.8], "optB88-vdW": [-8.8, -6.3, -4.6], "spread": [1.8, 1.5, 1.2]}, "other_reactions": [{"equation": "H₂ → H* + H*, with one H going to the face's N", "r²SCAN+rVV10": {"top_eV": 0.68, "reaction_energy_eV": 0.59}, "notes_on_the_results": {"doubts": ["At 250 °C its product mostly falls back."]}}]}}, "run_times": {"about": "Measured hours of all the calculations that this pair draws on, most of which other records share. A card is a GPU.", "programs": ["dft", "dft", "PET-MAD-S 1.6.0", "simple-dftd3 1.7"], "r²SCAN+rVV10": {"core_hours": 1265.27}, "rev-vdW-DF2": {"core_hours": 103.48}, "optB88-vdW": {"core_hours": 66.41}, "HSE06-D3(BJ)": {"core_hours": 61.22, "card_hours": 0.01}, "ωB97M-V": {"core_hours": 200.02, "card_hours": 0.01}, "searches, and other runs": {"core_hours": 234.8, "card_hours": 0.13}}}